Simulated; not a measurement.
{"formula": "Gd3BiO3", "space_group": "C2/m", "property": "orbital make-up of the electronic states", "method": {"name": "r²SCAN, with Löwdin's projections of the states", "program": "our DFT code", "known_error": "In our tests on 61 crystals, our DFT code and VASP agreed within 0.05 eV on a centre and 1 point on a share nine times in ten, but another choice of orbitals often changes a share by 10 to 60% of itself, and typically moves a centre by 0.1 eV, or by 0.3 for an early metal's d and 0.7 for a metal's p."}, "notes": ["Our DFT code projects the states on free atoms' orbitals, made orthogonal by Löwdin's method, and our own script averages over energy, so counts and shares are approximate.", "A shell's centre is the mean energy of the middle 80% of its filled states, over all its element's atoms, and its marks are the means around their 10% and 90% points. Its count includes its share of the bonds, so a formally empty shell has one too.", "What a shell has below the lowest energy that is counted, as in the 2s bands of N, O and F, is left out, so its count can be short.", "r²SCAN puts Gd's filled 4f states about 3 eV too high, and its empty ones too low.", "Energies are from the valence-band top, and states are counted down to −12 eV, or −17 for Bi 6s. A shell may have gaps between its marks, so its centre is a mean and needn't be a level. Weight in a distant band can pull a mark far out, and the centre too.", "The shares of the highest filled and the lowest empty state are means over any states that are degenerate with them. Those within 0.3 eV can differ, since a flatter band nearby can outweigh that state.", "The rest of the states lies in shells that aren't named, such as most elements' outer s, or in no orbital, as between the atoms. Most metals' empty p shells aren't projected on, so their neighbours' counts and shares take in part of that weight.", "The d shell of Gd is wide enough to take in part of the neighbours' states, so its weight in the filled states can be too high.", "These states are calculated without spin–orbit coupling, which would split Bi 6p and Gd 4f, and could mix or swap the make-up of the band edges.", "The remaining notes are on the crystal's structure and ground state.", "The ground state's band edges weren't searched for again with spin–orbit coupling, so its gap with that may be too wide. The ground state's two gaps alone don't show whether spin–orbit coupling has inverted the bands.", "r²SCAN can choose the wrong magnetic order, or give one to a crystal that really has none."], "values": {"filled_shells": {"Gd 5d": {"electrons_per_atom": 1.4, "centre_eV": -4.91, "lower_mark_eV": -7.5, "upper_mark_eV": -1.7}, "Gd 4f": {"electrons_per_atom": 7.1, "centre_eV": -5.9, "lower_mark_eV": -6.3, "upper_mark_eV": -5.3}, "Bi 6s": {"electrons_per_atom": 1.6, "centre_eV": -10.97, "lower_mark_eV": -11.4, "upper_mark_eV": -9.4}, "Bi 6p": {"electrons_per_atom": 3.9, "centre_eV": -2.32, "lower_mark_eV": -4.0, "upper_mark_eV": -1.1}, "O 2p": {"electrons_per_atom": 4.9, "centre_eV": -5.52, "lower_mark_eV": -6.5, "upper_mark_eV": -4.3}}, "shares_within_0.3_eV_of_the_valence_band_top_percent": {"Bi 6p": 57, "Gd 5d": 27, "Gd 4f": 9, "O 2p": 4, "the rest": 2}, "shares_within_0.3_eV_of_the_conduction_band_bottom_percent": {"Gd 5d": 46, "Gd 4f": 40, "O 2p": 4, "Bi 6p": 1, "the rest": 8}, "shares_of_the_highest_filled_state_percent": {"Bi 6p": 55, "Gd 5d": 26, "Gd 4f": 13, "O 2p": 5, "the rest": 1}, "shares_of_the_lowest_empty_state_percent": {"Gd 5d": 61, "Gd 4f": 22, "O 2p": 6, "Bi 6p": 1, "the rest": 10}}, "structure": {"cell": {"a": 13.318, "b": 3.953, "c": 11.896, "beta": 118.63}, "sites": [["Gd", "4i", 0.1212, 0, 0.4404], ["Gd", "4i", 0.1292, 0, 0.9025], ["Gd", "4i", 0.347, 0, 0.7952], ["Bi", "4i", 0.3799, 0, 0.3195], ["O", "4i", 0.0626, 0, 0.1958], ["O", "4i", 0.3104, 0, 0.5912], ["O", "4i", 0.339, 0, 0.9873]], "relaxed_in": "r²SCAN", "starting_structure": "a calculated one from the Materials Project"}, "ground_state": {"method": "r²SCAN", "program": "our DFT code", "energy_above_hull_meV_per_atom": 8, "magnetic_order": "antiferromagnetic"}, "notes_on_the_results": {"notes": ["The remaining notes are on the crystal's structure and ground state.", "At its size, the gap in r²SCAN is typically 20 to 40% too narrow, by our tests, and can be under half the real one."]}, "run_times": {"this_property": ["Our DFT code, r²SCAN single point with density of states (28 atoms, 60 k-points, 432-point k-mesh for the density of states, spin-polarised): 8.3 min on 16 vCPUs (AMD EPYC)."]}}